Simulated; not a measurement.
{"formula": "MgCuAuIn", "space_group": "F-43m", "property": "Bader charges", "method": {"name": "r²SCAN, with Bader's analysis of the density", "program": "our DFT code", "known_error": "In our tests on over 100 crystals, our DFT code's and VASP's mean charges of an element differed by 0.01 e in the median, and by about 0.3 e at most, in perchlorates, where our DFT code's match a calculation with all the electrons."}, "notes": ["A Bader charge is not an oxidation state: in a salt it's usually smaller, and in an alloy it also counts how the atoms share the space.", "Our own script averages the atoms' charges, and gives any maximum of the density on a bond between two like atoms of a non-metal or metalloid to those atoms.", "Electrons between the atoms, as in an electride, count as an atom's unless the density has a maximum there.", "The values leave out spin–orbit coupling."], "values": {"mean_charges_e": {"Mg": 1.62, "Cu": -0.41, "Au": -1.5, "In": 0.3}, "mean_basin_volumes_Å3": {"Mg": 5.8, "Cu": 17.4, "Au": 26.8, "In": 18.8}}, "structure": {"cell": {"a": 6.505}, "sites": [["Mg", "4a", 0, 0, 0], ["Cu", "4c", 0.25, 0.25, 0.25], ["Au", "4d", 0.75, 0.75, 0.75], ["In", "4b", 0.5, 0.5, 0.5]], "relaxed_in": "r²SCAN", "starting_structure": "a calculated one from the Open Quantum Materials Database"}, "ground_state": {"method": "r²SCAN", "program": "our DFT code", "energy_above_hull_meV_per_atom": 103, "magnetic_order": "none"}, "run_times": {"this_property": ["Our DFT code, r²SCAN single point with Bader charges (4 atoms, 15×15×15 k-mesh): 10 s on 4 vCPUs (AMD EPYC)."]}}